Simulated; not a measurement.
{"formula": "Hf4Ni3Pt", "space_group": "Pmm2", "property": "plasma frequency and Fermi velocity", "method": {"name": "r²SCAN", "program": "The DFT code and BoltzTraP2 26.3.1", "known_error": "In our tests on 28 metals, its plasma frequencies missed the measured ones by 13% in the median and were mostly too high, most of all in the magnets Fe and FeSn, at 1.7 and 2.6 times the measured."}, "notes": ["BoltzTraP2 interpolated the bands from 672 irreducible k-points. The sums over the Fermi surface are at 300 K, without spin–orbit coupling. The plasma frequency is Drude's, unscreened. All electrons are taken to have one mean free path λ, which isn't calculated. Correlations that make electrons heavier are left out."], "structure": {"cell": {"a": 3.272, "b": 4.121, "c": 9.929}, "sites": [["Hf", "1a", 0, 0, 0], ["Hf", "1b", 0, 0.5, 0.2949], ["Hf", "1c", 0.5, 0, 0.5076], ["Hf", "1d", 0.5, 0.5, 0.7775], ["Ni", "1a", 0, 0, 0.7275], ["Ni", "1b", 0, 0.5, 0.5636], ["Ni", "1c", 0.5, 0, 0.2403], ["Pt", "1d", 0.5, 0.5, 0.0616]], "relaxed_in": "r²SCAN", "starting_structure": "a calculated one from the Alexandria database"}, "values": {"plasma_frequency_eV": 3.61, "rms_fermi_velocity_1e5_m_per_s": 3.92, "resistivity_times_mean_free_path_1e-16_ohm_m2": 15.9, "lowest_plasma_frequency_eV": 3.15, "highest_plasma_frequency_eV": 4.19, "resistivity_times_mean_free_path_along_best_axis_1e-16_ohm_m2": 12.1, "resistivity_times_mean_free_path_along_worst_axis_1e-16_ohm_m2": 19.2}, "ground_state": {"method": "r²SCAN", "program": "dft", "energy_above_hull_meV_per_atom": 17, "magnetic_order": "none"}, "notes_on_the_results": {"notes": ["The plasma frequency is 4.19 eV along a, 3.40 along b and 3.15 along c, with a root mean square of 3.61. On their own k-mesh, these sums have 0.54 states per eV and atom at the Fermi level.", "The resistivity times λ is 12.1 × 10⁻¹⁶ Ω m² along a, 18.6 along b and 19.2 along c, with a harmonic mean of 15.9."]}, "run_times": {"this_property": ["r²SCAN single point with band energies (8 atoms, 324 k-points, bands at 112 k-points): 42 s on 4 vCPUs (AMD EPYC).", "r²SCAN single point with band energies, 4 runs (8 atoms, 324 k-points): from 22 s (bands at 264 k-points) to 36 s (bands at 672 k-points) on 16 vCPUs (AMD EPYC), summing to 1.9 min.", "BoltzTraP2, band interpolation and Boltzmann transport, 3 runs (8 atoms, 7 bands): from 3 s (112 irreducible k-points) to 6 s (672 irreducible k-points) on 4 vCPUs (AMD EPYC), summing to 13 s.", "Together these used 34 vCPU-minutes."]}}